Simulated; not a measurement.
{"formula": "HfV3Ga2N2", "space_group": "P3m1", "property": "plasma frequency and Fermi velocity", "method": {"name": "r²SCAN", "program": "The DFT code and BoltzTraP2 26.3.1", "known_error": "In our tests on 28 metals, its plasma frequencies missed the measured ones by 13% in the median and were mostly too high, most of all in the magnets Fe and FeSn, at 1.7 and 2.6 times the measured."}, "notes": ["BoltzTraP2 interpolated the bands from 279 irreducible k-points. The sums over the Fermi surface are at 300 K, without spin–orbit coupling, averaged over magnetic domains. The plasma frequency is Drude's, unscreened. All electrons are taken to have one mean free path λ, which isn't calculated. Correlations that make electrons heavier are left out.", "These are the figures of the magnetic order that is given, and can change much with that order.", "The remaining notes are on the crystal's structure and ground state.", "r²SCAN can give a metal moments that are too large, or that the real one lacks, and can choose the wrong order."], "caution": "The crystal's structure or ground state is in some doubt; see the notes after the results.", "structure": {"cell": {"a": 2.998, "c": 13.005}, "sites": [["Hf", "1a", 0, 0, 0], ["V", "1a", 0, 0, 0.3346], ["V", "1b", "1/3", "2/3", 0.4933], ["V", "1b", "1/3", "2/3", 0.8139], ["Ga", "1a", 0, 0, 0.6533], ["Ga", "1b", "1/3", "2/3", 0.1764], ["N", "1c", "2/3", "1/3", 0.4138], ["N", "1c", "2/3", "1/3", 0.8952]], "relaxed_in": "r²SCAN", "starting_structure": "a calculated one from the Open Quantum Materials Database"}, "values": {"plasma_frequency_eV": 2.69, "rms_fermi_velocity_1e5_m_per_s": 2.51, "resistivity_times_mean_free_path_1e-16_ohm_m2": 18.7, "lowest_plasma_frequency_eV": 1.3, "highest_plasma_frequency_eV": 3.16, "resistivity_times_mean_free_path_along_best_axis_1e-16_ohm_m2": 14.0, "resistivity_times_mean_free_path_along_worst_axis_1e-16_ohm_m2": 57.3}, "ground_state": {"method": "r²SCAN", "program": "dft", "energy_above_hull_meV_per_atom": 106, "magnetic_order": "antiferromagnetic", "kind_of_order_is_decided_in_this_method": false}, "notes_on_the_results": {"notes": ["The plasma frequency is 3.16 eV in the ab plane and 1.30 along c, with a root mean square of 2.69. On their own k-mesh, these sums have 0.55 states per eV and atom at the Fermi level.", "The resistivity times λ is 14.0 × 10⁻¹⁶ Ω m² in the ab plane and 57.3 along c, with a harmonic mean of 18.7.", "The remaining notes are on the crystal's structure and ground state.", "The magnetic order is undecided, since the lowest states are too close to rank with confidence.", "In its magnetic order, a distortion shifts atoms by up to 0.01 Å, which is averaged out in the structure that is given."]}, "run_times": {"this_property": ["r²SCAN single point with band energies, 3 runs (16 atoms, 512 k-points, spin-polarised): from 63 s (bands at 110 k-points) to 1.9 min (bands at 320 k-points) on 16 vCPUs (AMD EPYC), summing to 4.4 min.", "BoltzTraP2, band interpolation and Boltzmann transport, 2 runs (16 atoms): 5 s (16 bands, 110 irreducible k-points) and 6 s (18 bands, 279 irreducible k-points) on 4 vCPUs (AMD EPYC).", "Together these used 71 vCPU-minutes."]}}